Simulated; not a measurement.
{"formula": "Eu3Rh4Pb13", "space_group": "Pm-3n", "property": "magnetic moments under pressure", "method": {"name": "r²SCAN, from cells of slightly less and more volume with the shape and atoms relaxed, at 0 K", "program": "dft", "known_error": "In our tests of r²SCAN on three strongly magnetic metals, the net moment's fall with pressure was within 12% of the measured one in two of them, but three times too small in YFe₂, and in 29 crystals whose d ln m/d ln V was 1 or more, another meta-GGA found no magnetic order in half, and typically differed by a factor of two in the rest."}, "notes": ["The values leave out spin–orbit coupling.", "The remaining notes are on the crystal's structure and ground state.", "r²SCAN puts Eu's filled 4f levels too high, which narrows the gap of a compound of divalent Eu or closes it, and its volume can be 5% too small.", "r²SCAN can choose the wrong magnetic order in a metal."], "caution": "The crystal's structure or ground state is in some doubt; see the notes after the results.", "structure": {"cell": {"a": 10.123}, "sites": [["Eu", "6c", 0.25, 0, 0.5], ["Rh", "8e", 0.25, 0.25, 0.25], ["Pb", "2a", 0, 0, 0], ["Pb", "24k", 0, 0.1557, 0.3047]], "relaxed_in": "r²SCAN", "starting_structure": "a calculated one from the Materials Project"}, "values": {"log_moment_slope_with_log_volume": 0.03, "hydrostatic_bulk_modulus_GPa": 64.5}, "ground_state": {"method": "r²SCAN", "program": "dft", "energy_above_hull_meV_per_atom": 0, "magnetic_order": "ferrimagnetic", "kind_of_order_is_decided_in_this_method": false}, "notes_on_the_results": {"notes": ["With 2% less and more volume (steps of 0.02 in ln V), and the shape and atoms relaxed, in the same magnetic order, the pressure changes by +1.36 and −1.22 GPa, which is a bulk modulus of 64.5 GPa.", "The integral of the spin density's size, which is 1.08 μB per atom, changes by −0.07% when squeezed and by +0.07% when stretched, so d ln m/d ln V is 0.03. The net moment changes by −0.010 and +0.011 μB per formula unit.", "The remaining notes are on the crystal's structure and ground state.", "The magnetic order is undecided, since the lowest states are too close to rank with confidence."]}, "run_times": {"this_property": ["r²SCAN relaxation in a fixed cell, 6 runs (40 atoms, 96 k-points, spin-polarised): from 7.5 min to 11 min (both of those: 3 steps) on 16 vCPUs (Intel Xeon), summing to 56 min."]}}